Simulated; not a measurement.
{"formula": "C12H9Cl2N5OZn2", "space_group": "C2/c", "property": "band gap", "method": {"name": "HSE06, without phonons or spin–orbit coupling, but for the values that name the coupling", "program": "dft", "known_error": "In our tests on crystals other than halides to which it gave 4 to 6 eV, HSE06 missed 14 measured band gaps by 0.4 eV on average, nearly always too narrow, and 28 edges of absorption by as much, either way."}, "notes": ["Coordinates of k are in the reciprocal axes of the conventional cell."], "structure": {"cell": {"a": 12.065, "b": 7.774, "c": 15.527, "beta": 104.2}, "sites": [["Zn", "8f", 0.0526, 0.1615, 0.1641], ["C", "8f", 0.0128, 0.2067, 0.5304], ["C", "8f", 0.0259, 0.2328, 0.6903], ["C", "8f", 0.0621, 0.2845, 0.6112], ["C", "8f", 0.1246, 0.3645, 0.4581], ["C", "8f", 0.1443, 0.4118, 0.6134], ["C", "8f", 0.1756, 0.4515, 0.5356], ["O", "4e", 0, 0.2948, 0.25], ["N", "4e", 0, 0.6597, 0.25], ["N", "8f", 0.016, 0.0677, 0.711], ["N", "8f", 0.0436, 0.245, 0.4556], ["H", "4e", 0, 0.421, 0.25], ["H", "8f", 0.0567, 0.1156, 0.9756], ["H", "8f", 0.1466, 0.3923, 0.3959], ["H", "8f", 0.1832, 0.4766, 0.6754], ["H", "8f", 0.2376, 0.4486, 0.0341], ["Cl", "8f", 0.2288, 0.1545, 0.1461]], "relaxed_in": "r²SCAN+rVV10", "starting_structure": "a measured one from the Crystallography Open Database"}, "values": {"band_gap_eV": 4.22, "gap_type": "indirect, but nearly direct", "valence_top_at": "zone-boundary point k = (1, 0, 0)", "conduction_bottom_at": "zone-boundary point k = (0.5, 0.5, 0)", "least_direct_gap_eV": 4.24, "least_direct_gap_at": "zone-boundary point k = (0.5, 0.5, 0)", "band_gap_with_spin_orbit_eV": 4.22}, "ground_state": {"method": "r²SCAN+rVV10", "program": "dft", "energy_above_hull_meV_per_atom": 196, "band_gap_eV": 3.39, "magnetic_order": "none"}, "notes_on_the_results": {"notes": ["Spin–orbit coupling doesn't change the gap in r²SCAN on this structure, and so is taken not to change HSE06's."]}, "run_times": {"this_property": ["HSE06 single point with band energies (62 atoms, 9 k-points, bands at 6 k-points): 38 s on 16 vCPUs (AMD EPYC).", "r²SCAN single point, 2 runs (62 atoms): 8 s (18 k-points) and 18 s (60 k-points) on 16 vCPUs (AMD EPYC).", "r²SCAN single point with band energies, 2 runs (62 atoms, 18 k-points): 17 s (bands at 31 k-points) and 23 s (bands at 52 k-points) on 16 vCPUs (AMD EPYC).", "r²SCAN+SOC single point with band energies (62 atoms, 18 k-points, with a search for the band edges over many further k-points): 39 s on 16 vCPUs (AMD EPYC).", "Together these used 38 vCPU-minutes.", "Of these, the runs added for a study of the band edges with spin–orbit coupling (methods run: r²SCAN, r²SCAN+SOC) used 28 vCPU-minutes.", "A calculation may also rest on runs that weren't added for it."]}}